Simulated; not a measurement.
{"material": "amorphous B₀.₇Al₀.₃O₁.₅ on Si", "family": "amorphous insulators on silicon, germanium and other cubic channels", "design": {"channel": "Si", "host": "B", "guest": "Al", "share": 0.3, "nitrogen": 0}, "what": "one periodic stack of amorphous B₀.₇Al₀.₃O₁.₅ and Si(001), with two interfaces", "formula": "Al17B39O100Si88", "method": "A stack is periodic, with two abrupt interfaces on Si(001), and has no native oxide, interlayer, hydrogen or fixed charge. The insulator has just enough extra anions to take the electrons of the faces' cut bonds. The insulator was melted and quenched between the faces by the learned potential PET-MAD, with every mass set to 25 u, under restraints that keep the channel whole, its back bonds free of anions, the anions apart and the film unpolarised. Then r²SCAN relaxed it for up to about eight steps at one k-point, with the channel's inner planes held, and lined up the two sides by the potentials at their atoms. The insulator's edges are medians over 6 cells of the glass alone, which PET-MAD quenched and r²SCAN relaxed. They are from PBE0 with 1/ε∞ of exact exchange, in one snapshot of PET-MAD's zero-point and 300 K vibrations. The channel's edges are HSE06's at r²SCAN's lattice, with the valence edge raised as spin–orbit coupling raises r²SCAN's. The code is our DFT code, but for the channel's lattice and spin–orbit shift and the glass's ε∞, which are VASP's.", "check_against_measurements": {"summary": "This method failed its check, against internal photoemission from one group on 12 channels and photoemission from seven groups on silicon. Between channels, a change in the insulator's conduction edge over the channel's valence edge was 0.68 eV off (root mean square), where 0.5 was allowed and predicting no change gives 0.70. A change of insulator was 0.69 eV off for electrons, against 0.64, and 0.87 for holes, against 0.92. Without silica, both were about twice as far off as predicting no change. Against internal photoemission, the conduction edges of insulators other than silica lay 0.5 eV too low on silicon, on average, and 0.5 eV too high on germanium. Barriers for holes were 0.7 eV too high on average, and Al₂O₃'s and HfO₂'s on silicon 0.9 to 2.3 eV too high. Nine of the alloy channels weren't compared, SiGe among them. The channel's gap, which the barrier for electrons subtracts, is unchecked, as are the density, the permittivity and the bonds.", "properties": {}}, "caveats": ["The potential feels no long-range field, and it sets where the ions near the interface end up, and so the interface's dipole. Melting eight pairs again in r²SCAN moved their mean barriers by up to 0.7 eV, and the standard errors leave that out.", "A stack has a gap if r²SCAN gives it over 0.3 eV at its one k-point. The others are averaged in, and the mean is unsound if they are the majority.", "By our own rule, a cell is partly crystallised if its cations' strongest Bragg peak is over half a perfect crystal's. Glassy ones have 0.15 to 0.4 of it, and some lie between.", "The hybrid's gaps of these glasses can miss those of real films by about 2 eV either way. Silica's is 9.9 eV against a measured 8.9 (Afanas'ev and Stesmans, 2000)."], "this_stack": {"electron_barrier_ev": 2.743, "hole_barrier_ev": 5.384, "r2scan_gap_at_one_k_point_ev": 1.266}, "mean_of_all_stacks": {"electron_barrier_ev": 2.557, "hole_barrier_ev": 5.57, "percent_with_a_gap": 90.0}, "partly_crystallised": false, "strongest_bragg_peak_of_the_cations": 0.142, "mean_atom_of_the_channel_faces": {"bonds_to_insulator_anions": 2.0, "bonds_to_insulator_cations": 0.0, "bonds_along_the_face": 0.0, "share_with_under_four_bonds": 0.0}, "largest_force_left_ev_angstrom": 0.222, "quench_ps": 14.4, "structure_from_learned_potential": {"lattice_angstrom": [[10.88, 0.0, 0.0], [0.0, 10.88, 0.0], [0.0, 0.0, 34.526]], "sites_fractional": [["Si", 0.0204, 0.0185, 0.3947], ["Si", 0.2226, 0.2279, 0.3908], ["Si", 0.0215, 0.5195, 0.3929], ["Si", 0.2291, 0.7249, 0.3932], ["Si", 0.5219, 0.0213, 0.394], ["Si", 0.7292, 0.2279, 0.3941], ["Si", 0.5266, 0.5163, 0.3946], ["Si", 0.7291, 0.7289, 0.3957], ["Si", 0.1198, 0.3731, 0.353], ["Si", 0.3742, 0.1228, 0.355], ["Si", 0.1247, 0.8729, 0.3555], ["Si", 0.3764, 0.6194, 0.356], ["Si", 0.6285, 0.3741, 0.3545], ["Si", 0.8746, 0.1224, 0.3556], ["Si", 0.6248, 0.8733, 0.3558], ["Si", 0.8744, 0.6263, 0.3558], ["Si", 0.9944, 0.2488, 0.3148], ["Si", 0.2508, 0.9967, 0.3155], ["Si", 0.9973, 0.7518, 0.3156], ["Si", 0.2514, 0.497, 0.3154], ["Si", 0.4981, 0.2513, 0.3156], ["Si", 0.7507, 0.9968, 0.3158], ["Si", 0.4974, 0.7498, 0.3161], ["Si", 0.753, 0.4995, 0.3154], ["Si", 0.125, 0.125, 0.2757], ["Si", 0.375, 0.375, 0.2757], ["Si", 0.125, 0.625, 0.2757], ["Si", 0.375, 0.875, 0.2757], ["Si", 0.625, 0.125, 0.2757], ["Si", 0.875, 0.375, 0.2757], ["Si", 0.625, 0.625, 0.2757], ["Si", 0.875, 0.875, 0.2757], ["Si", 0.0, 0.0, 0.2363], ["Si", 0.25, 0.25, 0.2363], ["Si", 0.0, 0.5, 0.2363], ["Si", 0.25, 0.75, 0.2363], ["Si", 0.5, 0.0, 0.2363], ["Si", 0.75, 0.25, 0.2363], ["Si", 0.5, 0.5, 0.2363], ["Si", 0.75, 0.75, 0.2363], ["Si", 0.125, 0.375, 0.1969], ["Si", 0.375, 0.125, 0.1969], ["Si", 0.125, 0.875, 0.1969], ["Si", 0.375, 0.625, 0.1969], ["Si", 0.625, 0.375, 0.1969], ["Si", 0.875, 0.125, 0.1969], ["Si", 0.625, 0.875, 0.1969], ["Si", 0.875, 0.625, 0.1969], ["Si", 0.0, 0.25, 0.1576], ["Si", 0.25, 0.0, 0.1576], ["Si", 0.0, 0.75, 0.1576], ["Si", 0.25, 0.5, 0.1576], ["Si", 0.5, 0.25, 0.1576], ["Si", 0.75, 0.0, 0.1576], ["Si", 0.5, 0.75, 0.1576], ["Si", 0.75, 0.5, 0.1576], ["Si", 0.125, 0.125, 0.1182], ["Si", 0.375, 0.375, 0.1182], ["Si", 0.125, 0.625, 0.1182], ["Si", 0.375, 0.875, 0.1182], ["Si", 0.625, 0.125, 0.1182], ["Si", 0.875, 0.375, 0.1182], ["Si", 0.625, 0.625, 0.1182], ["Si", 0.875, 0.875, 0.1182], ["Si", 0.9993, 0.996, 0.0796], ["Si", 0.2514, 0.249, 0.0779], ["Si", 0.9986, 0.4954, 0.0783], ["Si", 0.254, 0.747, 0.0782], ["Si", 0.5018, 0.9956, 0.0774], ["Si", 0.7531, 0.2502, 0.0785], ["Si", 0.4994, 0.4974, 0.0785], ["Si", 0.7506, 0.7529, 0.078], ["Si", 0.1183, 0.3647, 0.0379], ["Si", 0.3748, 0.12, 0.0384], ["Si", 0.124, 0.8712, 0.0407], ["Si", 0.3752, 0.6177, 0.0374], ["Si", 0.6263, 0.3749, 0.0395], ["Si", 0.8738, 0.1167, 0.0402], ["Si", 0.6304, 0.8757, 0.0356], ["Si", 0.8708, 0.6209, 0.0401], ["Si", 0.0211, 0.2054, 0.9997], ["Si", 0.2331, 0.0055, 0.0002], ["Si", 0.0153, 0.7276, 0.0031], ["Si", 0.2166, 0.5161, 0.0008], ["Si", 0.5136, 0.2364, 0.001], ["Si", 0.7271, 0.0336, 0.9957], ["Si", 0.5251, 0.7233, 0.9999], ["Si", 0.7326, 0.515, 0.999], ["O", 0.9237, 0.8506, 0.7734], ["B", 0.2517, 0.2012, 0.6322], ["B", 0.6265, 0.2986, 0.5465], ["O", 0.6939, 0.2497, 0.5796], ["Al", 0.7035, 0.3444, 0.8769], ["B", 0.1724, 0.4068, 0.9246], ["B", 0.9509, 0.7341, 0.926], ["O", 0.3383, 0.8383, 0.8356], ["Al", 0.9814, 0.5326, 0.7274], ["B", 0.3721, 0.8933, 0.5197], ["O", 0.4328, 0.2584, 0.4697], ["O", 0.1216, 0.6277, 0.9907], ["O", 0.0068, 0.5905, 0.7745], ["O", 0.5697, 0.3972, 0.9028], ["O", 0.881, 0.332, 0.5545], ["O", 0.1666, 0.7604, 0.5782], ["O", 0.1292, 0.4498, 0.709], ["O", 0.9463, 0.268, 0.7621], ["O", 0.1312, 0.1081, 0.9861], ["B", 0.6226, 0.2702, 0.7976], ["O", 0.4537, 0.5405, 0.7749], ["O", 0.3214, 0.445, 0.5015], ["B", 0.3347, 0.5172, 0.6569], ["B", 0.7069, 0.7105, 0.7583], ["O", 0.6232, 0.1208, 0.7068], ["B", 0.0579, 0.0045, 0.8868], ["B", 0.2138, 0.3082, 0.5751], ["O", 0.8149, 0.467, 0.8875], ["O", 0.8732, 0.1785, 0.7029], ["Al", 0.1747, 0.7881, 0.8789], ["O", 0.4019, 0.8358, 0.4857], ["O", 0.3423, 0.1207, 0.7596], ["B", 0.6667, 0.9088, 0.8601], ["O", 0.9436, 0.2403, 0.9626], ["O", 0.4484, 0.3036, 0.9652], ["O", 0.2853, 0.9283, 0.9621], ["O", 0.5152, 0.2425, 0.7796], ["O", 0.854, 0.3964, 0.8097], ["O", 0.7947, 0.2919, 0.4319], ["B", 0.133, 0.5582, 0.6841], ["O", 0.0905, 0.2077, 0.7153], ["B", 0.2416, 0.8559, 0.8097], ["O", 0.8377, 0.4644, 0.7249], ["B", 0.1008, 0.8671, 0.5792], ["O", 0.4733, 0.4353, 0.4305], ["O", 0.4443, 0.556, 0.918], ["O", 0.9507, 0.4483, 0.4279], ["O", 0.6265, 0.1237, 0.4078], ["O", 0.6965, 0.3492, 0.5176], ["O", 0.1415, 0.9809, 0.5697], ["O", 0.1376, 0.7926, 0.8202], ["B", 0.1973, 0.5389, 0.8427], ["O", 0.0837, 0.4938, 0.8439], ["O", 0.3524, 0.0155, 0.5222], ["Al", 0.2154, 0.306, 0.7084], ["O", 0.1607, 0.9577, 0.8781], ["O", 0.3717, 0.4725, 0.6215], ["O", 0.3591, 0.3225, 0.7383], ["Al", 0.7837, 0.9662, 0.5285], ["O", 0.9588, 0.7809, 0.9631], ["O", 0.6935, 0.6288, 0.7296], ["O", 0.6929, 0.0982, 0.6413], ["O", 0.7308, 0.2572, 0.7734], ["O", 0.6643, 0.0616, 0.5327], ["O", 0.7993, 0.4515, 0.9627], ["B", 0.9754, 0.2177, 0.7263], ["B", 0.3049, 0.5109, 0.5898], ["O", 0.627, 0.6229, 0.4095], ["O", 0.9562, 0.0521, 0.8937], ["Al", 0.8971, 0.3605, 0.932], ["O", 0.2496, 0.46, 0.9572], ["O", 0.46, 0.6101, 0.8405], ["O", 0.7136, 0.6732, 0.7968], ["B", 0.5997, 0.0997, 0.6695], ["B", 0.4015, 0.5544, 0.8098], ["O", 0.4575, 0.7893, 0.9626], ["O", 0.8495, 0.6659, 0.9173], ["O", 0.8038, 0.0259, 0.7635], ["B", 0.8224, 0.3513, 0.5195], ["O", 0.8974, 0.6716, 0.8324], ["B", 0.9094, 0.9457, 0.6045], ["Al", 0.3858, 0.6591, 0.8819], ["B", 0.2437, 0.5347, 0.5], ["B", 0.4421, 0.0694, 0.6224], ["O", 0.125, 0.6221, 0.4068], ["O", 0.2806, 0.5103, 0.8147], ["O", 0.46, 0.9523, 0.4309], ["O", 0.8738, 0.2589, 0.6195], ["O", 0.0366, 0.6315, 0.6917], ["O", 0.2615, 0.2318, 0.5459], ["Al", 0.3902, 0.396, 0.9293], ["O", 0.6211, 0.4244, 0.7243], ["O", 0.6166, 0.1343, 0.9879], ["O", 0.5419, 0.8753, 0.8553], ["B", 0.3874, 0.8641, 0.4479], ["Al", 0.6611, 0.0771, 0.5844], ["O", 0.5054, 0.2963, 0.5482], ["O", 0.2298, 0.6296, 0.8707], ["O", 0.6991, 0.0127, 0.8773], ["B", 0.8474, 0.3132, 0.7817], ["B", 0.8668, 0.883, 0.4514], ["O", 0.6355, 0.2994, 0.8343], ["O", 0.9519, 0.9526, 0.4315], ["B", 0.8159, 0.9037, 0.7622], ["O", 0.1713, 0.6207, 0.4965], ["O", 0.26, 0.3584, 0.9006], ["B", 0.717, 0.5026, 0.7263], ["O", 0.3217, 0.789, 0.9098], ["Al", 0.3849, 0.3034, 0.5152], ["O", 0.7845, 0.0078, 0.9539], ["Al", 0.2691, 0.0685, 0.5611], ["B", 0.3548, 0.8374, 0.9458], ["B", 0.4008, 0.3357, 0.4413], ["O", 0.893, 0.3714, 0.488], ["O", 0.2529, 0.9366, 0.7803], ["O", 0.2196, 0.5738, 0.6567], ["O", 0.7532, 0.8236, 0.8482], ["O", 0.0354, 0.7622, 0.8997], ["B", 0.4492, 0.9048, 0.8318], ["O", 0.2912, 0.3172, 0.4216], ["B", 0.7803, 0.7251, 0.826], ["Al", 0.9513, 0.5169, 0.8193], ["O", 0.7939, 0.7972, 0.4329], ["Al", 0.8023, 0.0816, 0.9096], ["O", 0.3609, 0.8209, 0.5521], ["O", 0.7954, 0.2447, 0.9042], ["O", 0.4789, 0.0836, 0.6593], ["O", 0.0514, 0.4146, 0.9243], ["Al", 0.7466, 0.1398, 0.7359], ["O", 0.3305, 0.6201, 0.5734], ["O", 0.5102, 0.0319, 0.593], ["O", 0.3966, 0.5043, 0.6897], ["Al", 0.8525, 0.1392, 0.6519], ["O", 0.2776, 0.2403, 0.667], ["O", 0.4519, 0.9946, 0.8041], ["O", 0.8536, 0.9013, 0.4903], ["O", 0.8064, 0.9749, 0.5803], ["Al", 0.4661, 0.4606, 0.7319], ["O", 0.7177, 0.8329, 0.75], ["O", 0.1665, 0.2523, 0.6074], ["B", 0.8211, 0.2841, 0.5859], ["B", 0.7769, 0.5788, 0.9028], ["O", 0.6516, 0.6062, 0.9016], ["O", 0.3025, 0.799, 0.4268], ["B", 0.4092, 0.2275, 0.7596], ["O", 0.9293, 0.0086, 0.6371], ["O", 0.6254, 0.6179, 0.9857], ["B", 0.283, 0.7339, 0.5665], ["B", 0.5629, 0.5212, 0.9068], ["O", 0.9797, 0.8535, 0.5902], ["O", 0.2249, 0.431, 0.5717], ["B", 0.8771, 0.371, 0.4487], ["Al", 0.0022, 0.7396, 0.7958], ["O", 0.1229, 0.1243, 0.4082], ["B", 0.3518, 0.0178, 0.7809], ["O", 0.3191, 0.1034, 0.6129]]}, "structure_after_r2scan": {"lattice_angstrom": [[10.88, 0.0, 0.0], [0.0, 10.88, 0.0], [0.0, 0.0, 34.526]], "sites_fractional": [["Si", 0.0197, 0.0256, 0.3937], ["Si", 0.2263, 0.2303, 0.3908], ["Si", 0.0259, 0.526, 0.392], ["Si", 0.2318, 0.7313, 0.3932], ["Si", 0.5242, 0.0278, 0.3919], ["Si", 0.7317, 0.2329, 0.3931], ["Si", 0.5273, 0.5271, 0.3921], ["Si", 0.7288, 0.7384, 0.3949], ["Si", 0.1242, 0.3775, 0.3533], ["Si", 0.3756, 0.1276, 0.3539], ["Si", 0.1246, 0.8773, 0.356], ["Si", 0.3769, 0.6277, 0.3548], ["Si", 0.6298, 0.3798, 0.3545], ["Si", 0.8759, 0.1279, 0.3545], ["Si", 0.6259, 0.8788, 0.3546], ["Si", 0.8761, 0.6325, 0.3563], ["Si", 0.9984, 0.253, 0.3145], ["Si", 0.252, 0.9985, 0.3153], ["Si", 0.9996, 0.7543, 0.3155], ["Si", 0.2539, 0.5002, 0.315], ["Si", 0.5009, 0.2547, 0.3152], ["Si", 0.7533, 0.0001, 0.315], ["Si", 0.4997, 0.7535, 0.3151], ["Si", 0.7561, 0.5027, 0.3154], ["Si", 0.125, 0.125, 0.2757], ["Si", 0.375, 0.375, 0.2757], ["Si", 0.125, 0.625, 0.2757], ["Si", 0.375, 0.875, 0.2757], ["Si", 0.625, 0.125, 0.2757], ["Si", 0.875, 0.375, 0.2757], ["Si", 0.625, 0.625, 0.2757], ["Si", 0.875, 0.875, 0.2757], ["Si", 0.0, 0.0, 0.2363], ["Si", 0.25, 0.25, 0.2363], ["Si", 0.0, 0.5, 0.2363], ["Si", 0.25, 0.75, 0.2363], ["Si", 0.5, 0.0, 0.2363], ["Si", 0.75, 0.25, 0.2363], ["Si", 0.5, 0.5, 0.2363], ["Si", 0.75, 0.75, 0.2363], ["Si", 0.125, 0.375, 0.1969], ["Si", 0.375, 0.125, 0.1969], ["Si", 0.125, 0.875, 0.1969], ["Si", 0.375, 0.625, 0.1969], ["Si", 0.625, 0.375, 0.1969], ["Si", 0.875, 0.125, 0.1969], ["Si", 0.625, 0.875, 0.1969], ["Si", 0.875, 0.625, 0.1969], ["Si", 0.0, 0.25, 0.1576], ["Si", 0.25, 0.0, 0.1576], ["Si", 0.0, 0.75, 0.1576], ["Si", 0.25, 0.5, 0.1576], ["Si", 0.5, 0.25, 0.1576], ["Si", 0.75, 0.0, 0.1576], ["Si", 0.5, 0.75, 0.1576], ["Si", 0.75, 0.5, 0.1576], ["Si", 0.125, 0.125, 0.1182], ["Si", 0.375, 0.375, 0.1182], ["Si", 0.125, 0.625, 0.1182], ["Si", 0.375, 0.875, 0.1182], ["Si", 0.625, 0.125, 0.1182], ["Si", 0.875, 0.375, 0.1182], ["Si", 0.625, 0.625, 0.1182], ["Si", 0.875, 0.875, 0.1182], ["Si", 0.9982, 0.9969, 0.0803], ["Si", 0.2507, 0.2499, 0.0785], ["Si", 0.9971, 0.4964, 0.0789], ["Si", 0.2531, 0.7482, 0.0788], ["Si", 0.5019, 0.9967, 0.0776], ["Si", 0.7515, 0.2515, 0.0786], ["Si", 0.4999, 0.4975, 0.0786], ["Si", 0.7499, 0.7537, 0.0782], ["Si", 0.1161, 0.3657, 0.0389], ["Si", 0.3748, 0.1228, 0.0392], ["Si", 0.1234, 0.8732, 0.0415], ["Si", 0.3745, 0.6196, 0.0382], ["Si", 0.6265, 0.3762, 0.0387], ["Si", 0.8719, 0.1168, 0.0411], ["Si", 0.6314, 0.8781, 0.0356], ["Si", 0.87, 0.6213, 0.0404], ["Si", 0.0197, 0.2055, 0.0017], ["Si", 0.232, 0.0098, 0.0024], ["Si", 0.0139, 0.7305, 0.0048], ["Si", 0.2122, 0.5207, 0.0037], ["Si", 0.5133, 0.2364, 0.0013], ["Si", 0.7283, 0.0359, 0.9957], ["Si", 0.5244, 0.7255, 0.0016], ["Si", 0.7315, 0.5189, 0.9987], ["O", 0.9312, 0.8625, 0.7757], ["B", 0.2496, 0.2782, 0.6314], ["B", 0.6468, 0.387, 0.548], ["O", 0.7069, 0.326, 0.5807], ["Al", 0.7172, 0.3607, 0.8688], ["B", 0.1629, 0.412, 0.9273], ["B", 0.9411, 0.7474, 0.9277], ["O", 0.3316, 0.8476, 0.839], ["Al", 0.9506, 0.5444, 0.7359], ["B", 0.3656, 0.9563, 0.519], ["O", 0.4273, 0.3133, 0.478], ["O", 0.1196, 0.6313, 0.9908], ["O", 0.9761, 0.5938, 0.7831], ["O", 0.5894, 0.403, 0.8983], ["O", 0.9034, 0.3716, 0.5544], ["O", 0.1777, 0.8626, 0.5826], ["O", 0.0948, 0.4711, 0.7145], ["O", 0.9388, 0.2969, 0.764], ["O", 0.1307, 0.1113, 0.9869], ["B", 0.613, 0.2664, 0.7966], ["O", 0.4408, 0.5383, 0.7822], ["O", 0.3492, 0.5423, 0.5], ["B", 0.3005, 0.5588, 0.6679], ["B", 0.6972, 0.7318, 0.7604], ["O", 0.6284, 0.135, 0.7035], ["B", 0.0537, 0.0115, 0.8877], ["B", 0.2425, 0.4025, 0.5764], ["O", 0.8083, 0.5079, 0.8768], ["O", 0.8736, 0.2141, 0.7025], ["Al", 0.1699, 0.7939, 0.8831], ["O", 0.3737, 0.8873, 0.4862], ["O", 0.3328, 0.1181, 0.7587], ["B", 0.655, 0.9431, 0.8632], ["O", 0.9405, 0.238, 0.964], ["O", 0.4497, 0.2984, 0.9637], ["O", 0.2875, 0.9348, 0.9641], ["O", 0.5103, 0.2359, 0.7765], ["O", 0.8354, 0.3945, 0.8167], ["O", 0.8006, 0.2942, 0.4312], ["B", 0.0952, 0.5832, 0.6916], ["O", 0.0891, 0.231, 0.7201], ["B", 0.2351, 0.8589, 0.8129], ["O", 0.8054, 0.4812, 0.732], ["B", 0.1072, 0.963, 0.5751], ["O", 0.4636, 0.4509, 0.427], ["O", 0.4425, 0.5413, 0.9204], ["O", 0.9559, 0.4535, 0.4271], ["O", 0.6284, 0.1293, 0.4073], ["O", 0.7231, 0.4272, 0.5194], ["O", 0.1458, 0.0784, 0.5676], ["O", 0.1333, 0.7929, 0.8236], ["B", 0.1792, 0.5462, 0.8482], ["O", 0.0627, 0.5109, 0.8488], ["O", 0.3491, 0.0791, 0.5195], ["Al", 0.2037, 0.3417, 0.7125], ["O", 0.1572, 0.9636, 0.8805], ["O", 0.3685, 0.5541, 0.6349], ["O", 0.3432, 0.3271, 0.7436], ["Al", 0.7682, 0.038, 0.522], ["O", 0.9541, 0.7857, 0.9655], ["O", 0.6577, 0.6427, 0.7362], ["O", 0.6936, 0.1624, 0.6381], ["O", 0.7257, 0.2609, 0.7733], ["O", 0.6682, 0.1532, 0.5286], ["O", 0.7952, 0.462, 0.9601], ["B", 0.9724, 0.2456, 0.7284], ["B", 0.3221, 0.6027, 0.6009], ["O", 0.6268, 0.6322, 0.4085], ["O", 0.952, 0.0621, 0.892], ["Al", 0.8972, 0.3619, 0.9364], ["O", 0.2425, 0.4612, 0.9596], ["O", 0.4443, 0.6159, 0.846], ["O", 0.6973, 0.7125, 0.8001], ["B", 0.6017, 0.1509, 0.6661], ["B", 0.3856, 0.5567, 0.8165], ["O", 0.4577, 0.7905, 0.9636], ["O", 0.8342, 0.6883, 0.9183], ["O", 0.8218, 0.0368, 0.7559], ["B", 0.844, 0.3896, 0.5192], ["O", 0.8792, 0.7011, 0.8369], ["B", 0.9022, 0.014, 0.5957], ["Al", 0.3751, 0.6538, 0.8892], ["B", 0.2731, 0.6296, 0.5079], ["B", 0.4417, 0.1544, 0.6189], ["O", 0.1301, 0.626, 0.4081], ["O", 0.2637, 0.5138, 0.8207], ["O", 0.4586, 0.9612, 0.4287], ["O", 0.8847, 0.3184, 0.6215], ["O", 0.9977, 0.652, 0.701], ["O", 0.2831, 0.3241, 0.5471], ["Al", 0.3743, 0.3938, 0.9333], ["O", 0.5916, 0.4396, 0.7243], ["O", 0.6167, 0.1354, 0.9879], ["O", 0.532, 0.9034, 0.8599], ["B", 0.3772, 0.8854, 0.4472], ["Al", 0.6627, 0.1561, 0.5803], ["O", 0.5266, 0.4025, 0.5502], ["O", 0.2182, 0.6319, 0.8769], ["O", 0.6876, 0.0481, 0.8796], ["B", 0.8355, 0.3239, 0.7846], ["B", 0.8493, 0.9101, 0.4491], ["O", 0.6223, 0.2927, 0.8332], ["O", 0.9465, 0.9676, 0.4312], ["B", 0.8309, 0.914, 0.7592], ["O", 0.2009, 0.7129, 0.5154], ["O", 0.2471, 0.3599, 0.903], ["B", 0.6851, 0.5191, 0.7307], ["O", 0.315, 0.7893, 0.9137], ["Al", 0.4053, 0.4029, 0.5174], ["O", 0.7868, 0.0201, 0.9531], ["Al", 0.2782, 0.1564, 0.5564], ["B", 0.3541, 0.8416, 0.9488], ["B", 0.3971, 0.3551, 0.4429], ["O", 0.9065, 0.3693, 0.4865], ["O", 0.2442, 0.9356, 0.7821], ["O", 0.1828, 0.6064, 0.6648], ["O", 0.7437, 0.862, 0.8501], ["O", 0.0262, 0.7745, 0.9014], ["B", 0.44, 0.917, 0.8349], ["O", 0.2957, 0.307, 0.4244], ["B", 0.7677, 0.7611, 0.8291], ["Al", 0.9154, 0.5317, 0.8329], ["O", 0.7864, 0.8135, 0.4325], ["Al", 0.8032, 0.1042, 0.9106], ["O", 0.376, 0.8899, 0.5532], ["O", 0.809, 0.2693, 0.9009], ["O", 0.4798, 0.1579, 0.656], ["O", 0.0427, 0.4258, 0.9271], ["Al", 0.7501, 0.1528, 0.7331], ["O", 0.3362, 0.7213, 0.5933], ["O", 0.5079, 0.1248, 0.5881], ["O", 0.3374, 0.5164, 0.7028], ["Al", 0.8542, 0.1916, 0.6503], ["O", 0.2594, 0.2907, 0.6687], ["O", 0.4429, 0.9983, 0.8045], ["O", 0.8158, 0.9503, 0.4854], ["O", 0.7922, 0.039, 0.5747], ["Al", 0.4407, 0.4689, 0.738], ["O", 0.7345, 0.842, 0.7459], ["O", 0.1836, 0.3557, 0.608], ["B", 0.838, 0.343, 0.5868], ["B", 0.7653, 0.6041, 0.9007], ["O", 0.6394, 0.6183, 0.9039], ["O", 0.303, 0.8023, 0.4284], ["B", 0.3979, 0.2254, 0.7601], ["O", 0.923, 0.0638, 0.6306], ["O", 0.6238, 0.621, 0.9864], ["B", 0.2928, 0.8228, 0.5736], ["B", 0.5643, 0.5186, 0.9068], ["O", 0.9814, 0.9414, 0.5762], ["O", 0.2721, 0.5229, 0.5737], ["B", 0.8849, 0.3727, 0.447], ["Al", 0.9925, 0.7455, 0.8009], ["O", 0.1241, 0.1288, 0.4078], ["B", 0.3422, 0.0169, 0.7812], ["O", 0.3192, 0.188, 0.6102]]}, "definitions": "The barrier for holes is the channel's valence edge less the insulator's, and that for electrons is the insulator's conduction edge less the channel's. By our own rule, the glass's valence edge passes over one filled level for every 20 anions, which in oxides usually puts it 0.2 to 0.7 eV under the highest, and with nitrogen can put it further. Its conduction edge passes over up to as many empty levels that are spread over fewer than ten atoms.", "run_times": ["r²SCAN and HSE06 on the channel's crystal in our DFT code (8 atoms): 26 s on 16 vCPUs (Intel Xeon).", "melt, quench and vibrations of the glass with PET-MAD, 6 runs (125 atoms): 2,327 to 3,425 s each on 4 vCPUs (AMD EPYC).", "r²SCAN relaxation of the glass in our DFT code, 6 runs (125 atoms): 206 to 721 s each on 16 vCPUs (AMD EPYC, Intel Xeon).", "levels of the glass in our DFT code, once with HSE06 and twice with dielectric-dependent PBE0, 6 runs (125 atoms): 221 to 334 s each on 16 vCPUs (AMD EPYC).", "melt and quench of the insulator on the channel with PET-MAD, 10 runs (244 atoms): 514 to 1,695 s each on 16 vCPUs (AMD EPYC, Intel Xeon).", "r²SCAN relaxation of the stack in our DFT code, 10 runs (244 atoms): 116 to 311 s each on 16 vCPUs (AMD EPYC, Intel Xeon)."]}